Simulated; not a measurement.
{"formula": "C6H6LiNO4", "space_group": "P2_1/c", "property": "effective masses", "method": {"name": "r²SCAN+rVV10 without spin–orbit coupling or phonons, as the bare bands' conductivity masses, averaged over each edge's carriers at 300 K", "program": "The DFT code and BoltzTraP2 26.3.1"}, "notes": ["The layers lie in the bc plane.", "A carrier's mass is the harmonic mean over directions.", "The distance to the next band is the least at one k-point, among the states within 0.1 eV of the edge.", "Coordinates of k are in the reciprocal axes of the conventional cell.", "The remaining notes are on the crystal's structure and ground state.", "The gap in r²SCAN+rVV10 is typically 20 to 30% too narrow, by our tests."], "caution": "Some of these results are doubtful; see the notes after them.", "values": {"electron_mass_mₑ": 3.8, "electron_masses_by_direction_mₑ": {"at 5° from a": 2.1, "along b": 4.7, "at 5° from the normal to the ab plane": 9.8}, "electron_mass_within_layers_mₑ": 6.3, "electron_density_of_states_mass_mₑ": 4.7, "effective_density_of_conduction_states_at_300_K_per_cm3": 2.5e+20, "conduction_bottom_at": "zone-boundary point k = (0.5, 0, 0)", "distance_to_the_next_conduction_band_eV": 0.0, "hole_mass_mₑ": 6.0, "hole_masses_by_direction_mₑ": {"along a": 2.7, "along b": 13, "along c": 17}, "hole_mass_within_layers_mₑ": 15, "hole_density_of_states_mass_mₑ": 6.1, "effective_density_of_valence_states_at_300_K_per_cm3": 3.7e+20, "valence_top_at": "Γ", "distance_to_the_next_valence_band_eV": 0.0}, "structure": {"cell": {"a": 8.541, "b": 9.93, "c": 7.865, "beta": 89.1}, "sites": [["Li", "4e", 0.0888, 0.1005, 0.0591], ["C", "4e", 0.0506, 0.6518, 0.772], ["C", "4e", 0.1701, 0.6086, 0.8992], ["C", "4e", 0.1883, 0.0268, 0.4401], ["C", "4e", 0.2618, 0.7024, 0.9841], ["C", "4e", 0.2903, 0.0648, 0.5645], ["C", "4e", 0.367, 0.6607, 0.1042], ["O", "4e", 0.0116, 0.2355, 0.2064], ["O", "4e", 0.0201, 0.571, 0.6532], ["O", "4e", 0.3139, 0.1107, 0.0375], ["O", "4e", 0.4735, 0.012, 0.7635], ["N", "4e", 0.3778, 0.5283, 0.1453], ["H", "4e", 0.1204, 0.1044, 0.3779], ["H", "4e", 0.2509, 0.6908, 0.4584], ["H", "4e", 0.3079, 0.168, 0.6039], ["H", "4e", 0.3669, 0.0817, 0.9319], ["H", "4e", 0.383, 0.077, 0.1262], ["H", "4e", 0.4427, 0.7276, 0.1739]], "relaxed_in": "r²SCAN+rVV10", "starting_structure": "a measured one from the Crystallography Open Database"}, "ground_state": {"method": "r²SCAN+rVV10", "program": "dft", "energy_above_hull_meV_per_atom": 256, "magnetic_order": "none"}, "notes_on_the_results": {"on_the_method": {"known_error": "We have no test on bands as narrow as its electrons' and holes', whose masses depend strongly on the functional, and whose real carriers often hop as small polarons."}}, "run_times": {"this_property": ["r²SCAN+rVV10 single point with band energies, 6 runs (72 atoms, 16 k-points): from 9 s (bands at 1 k-point) to 77 s (bands at 320 k-points) on 16 vCPUs (AMD EPYC), summing to 4.1 min.", "BoltzTraP2, band interpolation and Boltzmann transport (72 atoms, 8 bands, 291 irreducible k-points): 3 s on 4 vCPUs (Intel Xeon).", "Together these used 66 vCPU-minutes."]}}